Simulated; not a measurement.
{"formula": "Rb2UZrO6", "space_group": "Fm-3m", "property": "spin–orbit splittings at the band edges", "method": {"name": "r²SCAN with spin–orbit coupling", "program": "dft", "known_error": "In our tests on 11 semiconductors with no atom heavier than tellurium, r²SCAN's split-off energies were typically 5% under the measured ones (in Carrier and Wei, arXiv:cond-mat/0403409), while its gaps are usually too narrow, and its spin splittings have had only one test against measurement (Sakano et al., arXiv:1205.3005)."}, "notes": ["The bands, and so the gap, were made self-consistent with spin–orbit coupling, with no atom moved.", "The crystal has an inversion, which with time reversal keeps every level twofold, so no band's spins are split.", "The remaining notes are on the crystal's structure and ground state.", "Where empty 5f levels set the gap, that in r²SCAN can be far narrower than a hybrid functional's, and we haven't tested it against measurement.", "With spin–orbit coupling a gap in r²SCAN is usually too narrow, so it needn't be nearer the real one than the gap without."], "values": {"r²SCAN_gap_without_the_coupling_eV": 2.24, "r²SCAN_gap_with_the_coupling_eV": 1.94, "valence_top_at": "W", "conduction_bottom_at": "L", "valence_spin_splitting_meV": 0, "valence_spin_splitting_coefficient_α_eV_Å": 0, "conduction_spin_splitting_meV": 0, "conduction_spin_splitting_coefficient_α_eV_Å": 0}, "structure": {"cell": {"a": 8.45}, "sites": [["Rb", "8c", 0.25, 0.25, 0.25], ["U", "4a", 0, 0, 0], ["Zr", "4b", 0.5, 0.5, 0.5], ["O", "24e", 0.2486, 0, 0]], "relaxed_in": "r²SCAN", "starting_structure": "a calculated one from the Alexandria database"}, "ground_state": {"method": "r²SCAN", "program": "dft", "energy_above_hull_meV_per_atom": 30, "magnetic_order": "none"}, "notes_on_the_results": {"notes": ["Without the coupling, neither edge is a threefold level that lies clear of the other bands, so no split-off energy is given."]}, "run_times": {"this_property": ["r²SCAN+SOC single point with band energies (10 atoms, 4×4×4 k-mesh, with a search for the band edges over many further k-points): 10 s on 16 vCPUs (Intel Xeon)."]}}